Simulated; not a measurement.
{"title": "an adsorbed TaF₄ taking F from the terrace, and leaving as TaF₅, on Ta(110) with 4 F on the cell's terrace", "sort": "a metal adatom's uptake of a ligand, and its desorption", "process": "chemical etching, by neutral molecules or atoms in a vacuum, with no ions, light or solvent", "equation": "*TaF₄ + *F → TaF₅(g)", "notation": "A star marks an atom or group that is bound to the metal, and (g) one molecule in the gas. The adatom is written with every ligand that touches it, whether or not that also touches the terrace.", "surface": "Ta(110), with one Ta adatom as *TaF₄, and 4 further F on the terrace in each cell (3.3 per nm²). A learned potential relaxed 240 arrangements, and DFT 3 of the lowest that have just those ligands on the adatom, a further F near it and a whole terrace. The lowest that kept those ligands and the terrace in DFT is used, and another form may be lower.", "series": [{"series": "A metal's adatom takes a ligand from the terrace and desorbs (the element that it takes: F; the atoms of that element that it already has: 4; its other ligands, which are O atoms: 0; the atoms of that element on the cell's terrace: 4)", "what_changes": "the metal and its face", "here": "Ta on Ta(110)"}, {"series": "A metal's adatom takes a ligand from the terrace and desorbs (the metal and its face: Ta on Ta(110); the atoms of that element that it already has: 4; its other ligands, which are O atoms: 0; the atoms of that element on the cell's terrace: 4)", "what_changes": "the element that it takes", "here": "F"}, {"series": "A metal's adatom takes a ligand from the terrace and desorbs (the metal and its face: Ta on Ta(110); the element that it takes: F; its other ligands, which are O atoms: 0; the atoms of that element on the cell's terrace: 4)", "what_changes": "the atoms of that element that it already has", "here": 4}, {"series": "A metal's adatom takes a ligand from the terrace and desorbs (the metal and its face: Ta on Ta(110); the element that it takes: F; the atoms of that element that it already has: 4; its other ligands, which are O atoms: 0)", "what_changes": "the atoms of that element on the cell's terrace", "here": 4}], "method": {"slab": "The slab was cut from the bulk crystal, with 4 atomic layers. The lowest 2 are held at the bulk's places. For this record DFT relaxed all but the 32 held atoms of the slab's 73 (Ta₆₅F₈), in a periodic cell of 11.41 by 11.41 Å at 109° (1.23 nm²) that is 25 Å high.", "dft": "Plane-wave PAW DFT, with a cutoff of 570 eV (around which the plane waves fade out), a 3×3 mesh of k-points shifted from Γ by 0.5 and 0.5 of a step, Gaussian smearing of 0.2 eV and a dipole correction. Each gas is one molecule in a box, at the same cutoff. Structures were converged on r²SCAN+rVV10's own forces, to 0.03 eV/Å unless a doubt says otherwise, by our optimiser, in which a learned potential only chooses the next point. Each energy is then a single point with a search for lower electronic states, magnetic ones included. The values in rev-vdW-DF2 and RPBE are such single points on r²SCAN+rVV10's structures, and not those methods' own minima or saddles. RPBE has no dispersion term, so can put a state that dispersion binds, as it does a large adsorbed molecule, far too high.", "search": "Paths were searched with the potential PET-MAD (PET-MAD-S 1.6, learned from r²SCAN without spin), with D3(BJ) added. From 4 choices of reacting atoms it relaxed 284 poses with the bonds half made, tried to climb from 8 of them to saddles, and drove the bonds from 30 other starts, and found 26 paths, repeats included. The choices were of these sorts: with F pulled along the terrace; with F pulled off the terrace. 7 of the lowest paths were then tried in DFT. The record gives the lowest, preferring those without side reactions. Each saddle has a negative curvature in DFT, and was followed down on both sides. A lower path, or another reaction altogether, may exist. Beside those counts, a second search from 27 new starts, with another learned potential, offered DFT two further paths. A further search with the first potential set a terrace's F down all around the group, and pulled it in from 8 places where it came to rest. DFT found no sound and clearly lower path from those.", "zero_point_terms": "They are harmonic, from the vibrations of 9 atoms at and around the reacting bonds, with all the others held.", "warnings": "The optimiser's points go through the program's interface for dynamics, which can warn of a trajectory's energy whenever the search jumps to an unrelated structure. A real change of electronic state at a given structure shows against its single point, and is then listed as a doubt."}, "known_errors": ["This sort of step hasn't been checked against measurements. In a related check of 14 measured bonds of H, O, Cl and I atoms to metals, r²SCAN+rVV10 overbound by a mean 12% (28% in the four with a halogen), where RPBE erred by 5%.", "In 25 such steps whose site and path were searched again, from other seeds and harder, the barrier moved by a mean 0.09 eV (16%). It fell by 0.1 to 0.2 eV in four, and rose by 0.1 to 0.5 eV in six. ", "Energies are electronic ones, extrapolated to no smearing, with no zero-point, thermal or entropy terms and no spin–orbit coupling. They hold for this slab and coverage, and the slab's size wasn't varied for this case.", "The adatom stands for one that a step edge, an ion or earlier etching has supplied, and the cost of making it isn't included. Real metals often etch through a thicker reacted layer, or as dimers and trimers, which weren't calculated."], "reacting_bonds": {"mechanism_searched": "The adatom binds one more F, which may also stay bound to the terrace. The path ends at the adsorbed TaF₅, if that has a minimum, and the desorption is then given only as an energy.", "bonds_to_form": ["Ta65–F70"], "bonds_free_to_break_or_stay": ["Ta50–F70", "Ta62–F70"]}, "outcome": "One saddle was found on the path. The step's largest rise is from the surface before the step to the products apart. At the path's end the new ligand is on 1 terrace atom.", "values": [{"quantity": "barrier"}, {"quantity": "reverse barrier"}, {"quantity": "largest rise", "definition": "Each method's own largest rise from one state to a later one, between the reactants and the products, among the states that it calculated. In r²SCAN+rVV10 it's from the surface before the step to the products apart.", "eV": {"r²SCAN+rVV10": 3.81, "rev-vdW-DF2": 3.0, "RPBE": 1.79}, "agreement": "The slab's 2 methods with dispersion span 0.81 eV, or 21% of r²SCAN+rVV10's value.", "zero_point_term_to_add_eV": {"r²SCAN+rVV10": -0.01}}, {"quantity": "reaction energy", "definition": "The energy of the products apart less that of the surface before the step. It's negative where the step releases energy. The surface after is the lowest of 3 relaxed forms.", "eV": {"r²SCAN+rVV10": 3.81, "rev-vdW-DF2": 3.0, "RPBE": 1.79}, "agreement": "The slab's 2 methods with dispersion agree on the sign, and span 0.81 eV, or 21% of r²SCAN+rVV10's value. RPBE, without dispersion, has the same sign as r²SCAN+rVV10.", "zero_point_term_to_add_eV": {"r²SCAN+rVV10": -0.01}}, {"quantity": "reaction energy before anything leaves"}, {"quantity": "desorption energy of what leaves", "definition": "The energy of the products apart less that of the path's end. It includes the surface's relaxation afterwards, and no barrier to it was searched for. The path's end may not be the adsorbed product's lowest form.", "eV": {"rev-vdW-DF2": 1.88, "RPBE": 0.37}, "zero_point_term_to_add_eV": {"r²SCAN+rVV10": -0.01}}], "notes": ["In the surface after the step the other adsorbed F atoms are in the lowest arrangement that was relaxed for this record, so the energies to the gas include their rearranging.", "A separate search found no form of the adsorbed product that kept just its ligands and the terrace.", "The first search's path had its top at +1.51 eV from the surface before the step in r²SCAN+rVV10, and a saddle at which none of the step's bonds was clearly changing. So the search was repeated from another seed. This record gives the second path. The first's reaction energy is +3.81 eV."], "states": {"about": "All of these are r²SCAN+rVV10's, unless a key names another method. An atom's number is its place in the cell, and a bonded neighbour is any atom within about 1.3 times the sum of the covalent radii, which at a saddle can be a mere contact. Energies count from the surface before the step, with any arriving gas far away. An imaginary wavenumber is from DFT's curvature along a direction that the optimiser's model gave, so its size is a lower limit. Where a molecule has no bound empty level, its LUMO is a state of its box. A d band's centre is taken from 10 eV below the Fermi level to 5 eV above. The dipole is the whole cell's, and is positive where its positive end is on top.", "in_order": [{"state": "the surface before the step", "is": "a minimum", "energy_eV": 0.0, "lengths_Å": {"Ta65–F70": 4.05, "Ta50–F70": 2.11, "Ta62–F70": 2.1}, "bonded_neighbours_Å": {"Ta50": "F70 2.11, 10 Ta at 2.77 to 3.51", "Ta62": "F70 2.10, 10 Ta at 2.76 to 3.56", "Ta65": "F66 1.87, F67 2.01, F68 2.02, F69 2.05, Ta49 2.66, Ta52 3.09, Ta61 3.14, Ta64 3.15", "F70": "Ta62 2.10, Ta50 2.11"}, "bader_charges_e": {"Ta50": 0.26, "Ta62": 0.22, "Ta65": 1.72, "F70": -0.76}, "work_function_eV": 4.73, "d_band_centres_from_the_fermi_level_eV": {"Ta50": 0.62, "Ta62": 0.5, "Ta65": 0.33}, "dipole_e_Å": 0.2}, {"state": "the path's start", "is": "a minimum", "energy_eV": 0.06, "lengths_Å": {"Ta65–F70": 3.64, "Ta50–F70": 2.14, "Ta62–F70": 2.15}, "other_bonds_since_the_reactants": "Ta52–F71 and Ta61–F70 formed"}, {"state": "the saddle", "is": "a saddle", "lengths_Å": {"Ta65–F70": 2.19, "Ta50–F70": 2.1, "Ta62–F70": 4.03}, "angles_deg": {"Ta50–F70–Ta65": 112, "Ta62–F70–Ta65": 106}, "imaginary_wavenumber_per_cm": 89, "bonded_neighbours_Å": {"Ta50": "F70 2.10, 11 Ta at 2.72 to 3.55", "Ta62": "10 Ta at 2.72 to 3.32", "Ta65": "F66 1.97, F68 2.07, F67 2.09, F69 2.17, F70 2.19, Ta49 2.51, Ta61 3.21, Ta52 3.22, Ta64 3.36, Ta50 3.55, Ta53 3.61", "F70": "Ta50 2.10, Ta65 2.19"}, "bader_charges_e": {"Ta50": 0.39, "Ta62": -0.09, "Ta65": 1.78, "F70": -0.76}, "work_function_eV": 4.68, "dipole_e_Å": 0.23, "other_bonds_since_the_reactants": "Ta52–F71 and Ta53–F66 formed"}, {"state": "the path's end", "is": "a minimum", "lengths_Å": {"Ta65–F70": 2.13, "Ta50–F70": 2.15, "Ta62–F70": 4.13}, "bonded_neighbours_Å": {"Ta50": "F70 2.15, 11 Ta at 2.72 to 3.55", "Ta62": "10 Ta at 2.72 to 3.32", "Ta65": "F66 2.05, F68 2.06, F67 2.09, F70 2.13, F69 2.16, Ta49 2.49, Ta52 3.20, Ta61 3.21, Ta64 3.35, Ta53 3.49, Ta50 3.55", "F70": "Ta65 2.13, Ta50 2.15"}, "bader_charges_e": {"Ta50": 0.35, "Ta62": -0.09, "Ta65": 1.74, "F70": -0.77}, "work_function_eV": 4.61, "dipole_e_Å": 0.27, "other_bonds_since_the_reactants": "Ta50–Ta65, Ta52–F71 and Ta53–F66 formed"}, {"state": "the surface after the step", "is": "a minimum", "bonded_neighbours_Å": {"Ta50": "10 Ta at 2.71 to 3.28", "Ta62": "F71 2.22, 10 Ta at 2.80 to 3.38"}, "bader_charges_e": {"Ta50": -0.07, "Ta62": 0.14}, "work_function_eV": 4.71, "dipole_e_Å": 0.22}, {"state": "the leaving gas", "is": "a molecule of TaF₅", "lengths_Å": {"Ta65–F70": 1.84}, "bonded_neighbours_Å": {"Ta65": "F69 1.84, F68 1.84, F70 1.84, F67 1.88, F66 1.88", "F70": "Ta65 1.84"}, "bader_charges_e": {"Ta65": 3.2, "F70": -0.63}, "homo_lumo_gap_eV": {"r²SCAN+rVV10": 7.47}}]}, "structures": {"about": "Positions in Å of the reacting groups and the atoms that hold them, with the vacuum along +z. The minima and saddles are r²SCAN+rVV10's. The slab is periodic in its plane, so two bonded atoms may be printed a cell apart.", "the path's start": "Ta49 3.86 5.43 12.76; Ta50 2.86 8.13 12.98; Ta52 4.87 2.76 13.13; Ta53 6.65 5.37 12.98; Ta61 0.97 5.34 13.14; Ta62 -0.10 8.05 12.87; Ta64 1.83 2.68 12.97; Ta65 3.23 4.47 15.16; F66 3.97 5.69 16.37; F67 1.33 5.09 15.27; F68 4.65 3.08 15.29; F69 2.18 2.72 15.04; F70 1.35 7.48 14.34", "the path's end": "Ta49 3.75 5.24 12.46; Ta50 3.03 8.02 13.17; Ta52 4.85 2.68 13.14; Ta53 6.51 5.38 13.17; Ta61 0.91 5.35 13.09; Ta62 0.06 8.03 12.80; Ta64 1.84 2.73 13.10; Ta65 3.52 4.98 14.93; F66 5.48 5.55 15.15; F67 1.50 5.49 15.09; F68 4.64 3.26 15.17; F69 2.27 3.21 15.06; F70 3.38 7.10 15.08"}, "run_times": ["search for an adatom's site with the learned potential PET-MAD and D3(BJ), 2 runs (73 atoms): 435 to 485 s each on 16 vCPUs (AMD EPYC).", "r²SCAN+rVV10 relaxation, with the learned potential PET-MAD choosing the steps, 17 runs (67 to 73 atoms): 311 to 2,354 s each on 16 vCPUs (AMD EPYC, AMD EPYC 9755, Intel Xeon, Intel Xeon 6975P-C, Intel Xeon Platinum 8488C).", "r²SCAN+rVV10 single point, with a search for lower electronic states, 15 runs (67 to 73 atoms): 1,901 to 5,578 s each on 16 vCPUs (AMD EPYC, Intel Xeon, Intel Xeon 6975P-C, Intel Xeon Platinum 8259CL, Intel Xeon Platinum 8375C, Intel Xeon Platinum 8488C).", "r²SCAN+rVV10 relaxations of a molecule in the DFT code, from several shapes and spins (6 atoms): 149 s on 8 vCPUs (Intel Xeon).", "starts for a second search with the learned potential PET-MAD and D3(BJ), 3 runs (73 atoms): 153 to 261 s each on 8 vCPUs (AMD EPYC, Intel Xeon).", "searches for saddles and their ends with a learned potential, and not DFT, 3 runs (73 atoms): 17 to 24 s each on one shared H100.", "single points on a second search's paths with the learned potential PET-MAD and D3(BJ), 2 runs (73 atoms): 68 to 83 s each on 4 vCPUs (AMD EPYC, Intel Xeon).", "search for the step's paths with the learned potential PET-MAD and D3(BJ), 3 runs (73 atoms): 1,704 to 2,943 s each on 16 vCPUs (AMD EPYC, Intel Xeon).", "r²SCAN+rVV10 search for saddles and their ends in the DFT code, with the learned potential PET-MAD choosing the steps, 3 runs (73 atoms): 30,771 to 50,241 s each on 16 vCPUs (AMD EPYC, AMD EPYC 9755, Intel Xeon).", "relaxations with the learned potential PET-MAD and D3(BJ) (67 atoms): 230 s on 8 vCPUs (AMD EPYC).", "r²SCAN+rVV10 relaxation of a molecule in the DFT code, with the learned potential PET-MAD choosing the steps, 3 runs (6 atoms): 20 to 91 s each on 8 vCPUs (AMD EPYC 9755, Intel Xeon).", "r²SCAN+rVV10 single point of a molecule in the DFT code, with a search for lower electronic states, 3 runs (6 atoms): 50 to 99 s each on 8 vCPUs (AMD EPYC 9755, Intel Xeon, Intel Xeon 6975P-C).", "rev-vdW-DF2 single point of a molecule in the DFT code, with a search for lower electronic states, 2 runs (6 atoms): 15 to 24 s each on 8 vCPUs (AMD EPYC, AMD EPYC 9755).", "RPBE single point of a molecule in the DFT code, with a search for lower electronic states, 2 runs (6 atoms): 9 to 10 s each on 8 vCPUs (AMD EPYC, AMD EPYC 9755).", "rev-vdW-DF2 single point, with a search for lower electronic states, 3 runs (73 atoms): 1,376 to 1,544 s each on 16 vCPUs (AMD EPYC 9755, Intel Xeon 6975P-C).", "RPBE single point, with a search for lower electronic states, 3 runs (73 atoms): 948 to 2,368 s each on 16 vCPUs (AMD EPYC 9755, Intel Xeon 6975P-C, Intel Xeon Platinum 8259CL).", "rev-vdW-DF2 single points on 4 structures in the DFT code, with a search for lower electronic states (73 atoms): 4,246 s on 16 vCPUs (Intel Xeon).", "RPBE single points on 4 structures in the DFT code, with a search for lower electronic states (73 atoms): 4,459 s on 16 vCPUs (Intel Xeon 6975P-C).", "r²SCAN+rVV10 force constants by finite differences in the DFT code, 10 runs (67 to 73 atoms): 1,223 to 9,250 s each on 16 vCPUs (AMD EPYC, AMD EPYC 9755, Intel Xeon).", "r²SCAN+rVV10 force constants by finite differences in the DFT code, 2 runs (6 atoms): 104 to 164 s each on 8 vCPUs (AMD EPYC, AMD EPYC 9755).", "a run of the DFT code that needed more memory, 10 runs (73 atoms): 1,245 to 2,508 s each on 16 vCPUs (AMD EPYC 9755, Intel Xeon 6975P-C, Intel Xeon Platinum 8488C).", "r²SCAN+rVV10 single point, with a search for lower electronic states, 10 runs (73 atoms): 818 to 2,622 s each on 32 vCPUs (AMD EPYC, AMD EPYC 9755, Intel Xeon 6975P-C).", "rev-vdW-DF2 single points on 3 structures in the DFT code, with a search for lower electronic states (73 atoms): 4,990 s on 16 vCPUs (AMD EPYC 9755).", "RPBE single points on 3 structures in the DFT code, with a search for lower electronic states (73 atoms): 5,144 s on 16 vCPUs (AMD EPYC 9755).", "search for paths from an adatom's other sides with the learned potential PET-MAD and D3(BJ) (73 atoms): 1,898 s on 16 vCPUs (AMD EPYC 9755)."]}